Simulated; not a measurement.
{"layers_of": "cymene", "formula": "C10H14", "series": "Only the coverage changes.", "abbreviations": {"cymene": "p-cymene, C10H14"}, "face": "Ru(0001)", "about": "Part of a network of reactions for the thermal atomic layer deposition of Ru on itself. The slab was cut from the crystal at rev-vdW-DF2's lattice (a = 2.711, c = 4.276 Å), and is 6.4 Å thick, with its lowest 50% of atoms held. In rev-vdW-DF2's tests of this slab with Cl, CO and an adatom, a finer k-mesh than the energies' moved an energy of adsorption by up to 0.01 eV (0.5%), a wider cell (where the site was the same) by 0.01 eV (0.6%), and more held layers by 0.07 eV (3.3%), where the percentages are of those energies' mean size.", "method": "Plane-wave PAW DFT in our DFT code. rev-vdW-DF2 made the structures and vibrations, from starts that learned potentials proposed, and r²SCAN+rVV10, optB88-vdW and RPBE are single points on those structures. optB88-vdW is close kin to rev-vdW-DF2, so their agreement shows little. RPBE has no dispersion, so it binds large fragments too weakly, to the slab and to each other. A star marks what is adsorbed. Energies are electronic, with no zero-point energy unless they say so. PET-MAD ran with D3 dispersion. The slab is Ru100, with its lowest 50 atoms held, in a cell of 1.59 nm² by 25 Å, with a dipole correction. Its k-mesh is 2×2 shifted for structures and 3×3 shifted for energies, which are extrapolated from a Gaussian smearing of 0.2 eV. Each energy had a search for lower electronic states. rev-vdW-DF2's also tested for a magnet, and the other methods have spin only where it found one. Each layer is the lowest that was found with every copy whole and touching the slab, and with no atom of the slab over about 1.8 Å from its site. It has to repeat with the cell, so an order that doesn't fit is missed. Copies may not come within bonding distance, of about 1.25 single bonds, except by metal, Si or B atoms, or as bare P. Nothing here tests a layer against breaking up, or against a compound of the film. The cell holds only a few copies, and some counts can't pack evenly in it. So where the binding jumps, and by how much, depends on the cell as well as on the ligand. ", "known_errors": ["Against 9 binding energies of H, O and small molecules on Ru, Rh and Ir, derived from measurements, the mean absolute error was 0.33 eV (29% of the mean size) in rev-vdW-DF2, 0.49 (43%) in r²SCAN+rVV10, 0.33 (29%) in optB88-vdW and 0.29 (25%) in RPBE. In rev-vdW-DF2, all of them were too strong. RPBE's error is mostly that of NH₃ and two alkanes, which it binds too weakly or not at all. In rev-vdW-DF2, 7 differences between them of over 0.2 eV (0.61 on average) were 25% off, and 100% had the right sign. So rev-vdW-DF2 missed our pass mark (0.2 eV and 25%, with differences under 50% off and 85% right in sign). Trends between faces are barely tested. No measured case had a halogen, a precursor or a large ligand, or was on Mo or a compound.", "Against the 7 densest layers seen in vacuum on Ru and Rh, the mean absolute error was 0.10 of a layer (17% of the mean size) in rev-vdW-DF2, 0.14 (23%) in r²SCAN+rVV10, 0.10 (17%) in optB88-vdW and 0.08 (14%) in RPBE. Ours end where one more molecule binds by under 30 kT, partly at assumed temperatures, and Cl's and Br's were 56% and 31% too dense in rev-vdW-DF2, though slow sticking may limit the measured ones. Against 2 measured falls of binding with coverage on Ru, the mean absolute error was 0.18 eV (41% of the mean size) in rev-vdW-DF2, 0.15 (34%) in r²SCAN+rVV10, 0.18 (40%) in optB88-vdW and 0.07 (16%) in RPBE. So rev-vdW-DF2 met our pass mark (20% in the layers, and 0.2 eV and 50% in the falls). No measured case was of a large ligand, or on Mo or a compound.", "For 42 random fragments and faces, a search twice as long from another seed differed by 0.010 eV a copy on average over 216 counts (4% of their mean change with coverage), and 0.24 at worst, where no atom of the slab had moved by over 0.8 Å. Where one had, it was 0.037 eV a copy on average over 69 counts (11% of their mean change with coverage), and 0.23 at worst.", "In 54 random cases with no spin in the narrower cells, VASP's r²SCAN+rVV10 gave the changes in a copy's mean energy with coverage within 0.011 eV of this program's on average (2.4% of their mean size), and 0.05 eV at worst."], "search": "At each count the learned potential PET-MAD began 80 to 96 relaxations, of ordered and random arrangements and of changes to the lowest. Another learned potential also ranked the lowest, with short anneals. DFT relaxed up to 5 of each count, and a lower one may exist.", "reaction": "cymene(g) → cymene*", "how_to_read": "A further copy's energy is the mean for those added since the row before. Structures have z from the clean slab's highest atom, and leave out H. Distances between copies leave out H.", "clean_face_in_rev-vdW-DF2": {"sides_Å": [[13.55, 0.0], [-6.78, 11.74]], "repeats_of_its_smallest_cell": 25, "work_function_eV": 5.29, "highest_atoms_Å": "Ru 0.00 1.57 -2.07; Ru -1.36 3.91 -2.07; Ru -2.71 6.26 -2.07; Ru -4.07 8.61 -2.07; Ru -5.42 10.96 -2.07; Ru 2.71 1.57 -2.07; Ru 1.35 3.91 -2.07; Ru 0.00 6.26 -2.07; Ru -1.36 8.61 -2.07; Ru -2.71 10.96 -2.07; Ru 5.42 1.57 -2.07; Ru 4.06 3.91 -2.07; Ru 2.71 6.26 -2.07; Ru 1.35 8.61 -2.07; Ru 0.00 10.96 -2.07; Ru 8.13 1.57 -2.07; Ru 6.78 3.91 -2.07; Ru 5.42 6.26 -2.07; Ru 4.06 8.61 -2.07; Ru 2.71 10.96 -2.07; Ru 10.84 1.57 -2.07; Ru 9.49 3.91 -2.07; Ru 8.13 6.26 -2.07; Ru 6.77 8.61 -2.07; Ru 5.42 10.96 -2.07; Ru 1.35 0.78 0.00; Ru 0.00 3.13 0.00; Ru -1.36 5.48 0.00; Ru -2.71 7.83 0.00; Ru -4.07 10.17 0.00; Ru 4.06 0.78 0.00; Ru 2.71 3.13 0.00; Ru 1.35 5.48 0.00; Ru 0.00 7.83 0.00; Ru -1.36 10.17 0.00; Ru 6.78 0.78 0.00; Ru 5.42 3.13 0.00; Ru 4.06 5.48 0.00; Ru 2.71 7.83 0.00; Ru 1.35 10.17 0.00; Ru 9.49 0.78 0.00; Ru 8.13 3.13 0.00; Ru 6.78 5.48 0.00; Ru 5.42 7.83 0.00; Ru 4.06 10.17 0.00; Ru 12.20 0.78 0.00; Ru 10.84 3.13 0.00; Ru 9.49 5.48 0.00; Ru 8.13 7.83 0.00; Ru 6.78 10.17 0.00"}, "layers": [{"copies": 1, "per_nm²": 0.6, "each_further_copy_eV": {"rev-vdW-DF2": -2.75, "r²SCAN+rVV10": -3.25, "optB88-vdW": -2.52, "RPBE": -0.12, "range": "3.13 eV, 145% of their mean size (0.73 eV without RPBE)", "signs": "agree"}, "in_rev-vdW-DF2": {"copies_by_their_bonds": {"C to 1 Ru (×5); H to 1 Ru": 1}, "bonds_to_the_slab_Å": {"C–Ru": "2.14 to 2.49", "H–Ru": "1.88"}, "mean_bader_charge_e": -0.31, "work_function_eV": 4.25, "largest_move_of_a_slab_atom_Å": 0.08, "structure_Å": "C 7.90 4.82 2.95; C 6.77 5.48 2.21; C 6.72 6.92 2.07; C 5.47 7.66 2.18; C 4.22 6.95 2.26; C 2.96 7.67 2.72; C 1.97 6.78 3.47; C 3.24 8.96 3.49; C 4.24 5.51 2.18; C 5.50 4.80 2.07"}}, {"copies": 2, "per_nm²": 1.3, "each_further_copy_eV": {"rev-vdW-DF2": -2.4, "r²SCAN+rVV10": -2.84, "optB88-vdW": -2.24, "RPBE": 0.38, "range": "3.22 eV, 164% of their mean size (0.60 eV without RPBE)", "signs": "differ, but only by RPBE's"}, "mean_of_all_copies_eV": {"rev-vdW-DF2": -2.58, "r²SCAN+rVV10": -3.04, "optB88-vdW": -2.38, "RPBE": 0.13}, "in_rev-vdW-DF2": {"copies_by_their_bonds": {"C to 1 Ru (×5); H to 1 Ru": 2}, "bonds_to_the_slab_Å": {"C–Ru": "2.14 to 2.51", "H–Ru": "1.90 to 2.00"}, "to_the_nearest_other_copy_Å": "3.78", "mean_bader_charge_e": -0.42, "work_function_eV": 3.63, "largest_move_of_a_slab_atom_Å": 0.11, "structure_Å": "C -1.12 2.52 2.94; C 0.02 3.16 2.20; C 1.28 2.47 2.07; C 2.55 3.17 2.19; C 2.58 4.61 2.27; C 3.83 5.33 2.74; C 3.56 6.62 3.51; C 4.82 4.42 3.49; C 1.33 5.33 2.19; C 0.08 4.60 2.07; C -2.62 9.51 2.95; C -1.46 10.14 2.22; C -1.37 11.57 2.06; C -0.11 12.28 2.18; C 1.12 11.53 2.31; C 2.37 12.21 2.84; C 3.34 11.25 3.54; C 2.06 13.42 3.73; C 1.07 10.10 2.20; C -0.22 9.42 2.07"}}, {"copies": 3, "per_nm²": 1.9, "each_further_copy_eV": {"rev-vdW-DF2": -2.01, "r²SCAN+rVV10": -2.35, "optB88-vdW": -1.97, "RPBE": 0.92, "range": "3.27 eV, 180% of their mean size (0.38 eV without RPBE)", "signs": "differ, but only by RPBE's"}, "mean_of_all_copies_eV": {"rev-vdW-DF2": -2.39, "r²SCAN+rVV10": -2.81, "optB88-vdW": -2.25, "RPBE": 0.39}, "in_rev-vdW-DF2": {"copies_by_their_bonds": {"C to 1 Ru (×4); C to 2 Ru": 3}, "bonds_to_the_slab_Å": {"C–Ru": "2.14 to 2.50"}, "to_the_nearest_other_copy_Å": "3.57", "mean_bader_charge_e": -0.52, "work_function_eV": 3.29, "largest_move_of_a_slab_atom_Å": 0.17, "structure_Å": "C 5.26 -0.90 3.01; C 5.37 0.43 2.31; C 4.21 1.26 2.23; C 4.37 2.71 2.15; C 5.66 3.33 2.26; C 5.93 4.61 3.04; C 6.63 4.30 4.37; C 4.68 5.44 3.31; C 6.78 2.45 1.98; C 6.68 1.00 2.15; C -4.76 7.63 3.01; C -3.67 6.87 2.31; C -2.37 7.46 2.23; C -1.19 6.60 2.15; C -1.30 5.17 2.26; C -0.32 4.30 3.04; C -0.95 3.84 4.37; C 1.02 4.96 3.32; C -2.62 4.63 1.98; C -3.82 5.45 2.15; C 7.64 12.05 3.01; C 6.43 11.48 2.31; C 6.29 10.06 2.23; C 4.96 9.48 2.15; C 3.77 10.29 2.26; C 2.53 9.87 3.03; C 2.44 10.65 4.36; C 2.44 8.38 3.31; C 3.98 11.70 1.98; C 5.28 12.33 2.15"}}, {"copies": 4, "per_nm²": 2.5, "each_further_copy_eV": {"rev-vdW-DF2": 1.78, "r²SCAN+rVV10": 1.56, "optB88-vdW": 1.83, "RPBE": 5.0, "range": "3.44 eV, 135% of their mean size (0.27 eV without RPBE)", "signs": "agree"}, "mean_of_all_copies_eV": {"rev-vdW-DF2": -1.34, "r²SCAN+rVV10": -1.72, "optB88-vdW": -1.23, "RPBE": 1.55}, "in_rev-vdW-DF2": {"copies_by_their_bonds": {"C to 1 Ru (×3); C to 2 Ru; C to 3 Ru": 1, "C to 1 Ru (×5); C to 2 Ru": 1, "C to 1 Ru (×4); C to 2 Ru": 1, "C to 1 Ru (×5)": 1}, "bonds_to_the_slab_Å": {"C–Ru": "2.08 to 2.51"}, "to_the_nearest_other_copy_Å": "3.20 to 3.32", "mean_bader_charge_e": -0.56, "work_function_eV": 3.06, "largest_move_of_a_slab_atom_Å": 0.28, "structure_Å": "C 5.32 0.46 2.93; C 4.18 0.90 2.06; C 4.01 2.34 1.84; C 2.77 2.98 2.28; C 1.78 2.14 2.89; C 1.14 2.60 4.20; C 2.28 2.82 5.22; C 0.14 1.64 4.86; C 1.70 0.80 2.46; C 2.93 0.15 1.97; C 7.29 9.43 2.93; C 7.15 8.11 2.24; C 5.84 7.50 2.10; C 5.79 6.03 2.12; C 6.94 5.22 2.42; C 6.94 4.11 3.49; C 5.64 4.05 4.29; C 8.06 4.35 4.51; C 8.18 5.86 2.00; C 8.31 7.31 2.15; C 3.07 6.37 3.75; C 2.25 6.76 2.55; C 2.25 8.13 2.18; C 0.96 8.77 1.91; C -0.26 8.06 2.27; C -1.26 8.62 3.28; C -2.18 7.54 3.83; C -0.50 9.25 4.46; C -0.14 6.64 2.00; C 1.13 5.93 2.20; C 11.40 4.06 3.16; C 11.05 3.01 2.14; C 12.06 1.95 2.00; C 11.70 0.57 2.28; C 10.32 0.27 2.57; C 9.93 -0.65 3.73; C 9.47 0.22 4.92; C 11.03 -1.58 4.21; C 9.32 1.19 2.18; C 9.68 2.59 1.94"}}], "denser_layers": "With 5 copies PET-MAD's relaxations left no such layer: two copies came within bonding distance (28 starts); a copy rose out of contact with the slab (4 starts). DFT didn't try that count. Beyond 3 in the cell further copies are unbound against cymene(g) in every method, so those rows are forced packings. A real layer may saturate well before that.", "whether_the_methods_agree_on_further_copies": {"margin_eV": 0.05, "on_each_member's_sign": {"agree": 2, "disagree": 2}, "on_each_pair's_order": {"agree": 6, "disagree": 0}}, "run_times": ["a search for a fragment's layers with the learned potential PET-MAD (244 atoms): 3,726 s on 16 vCPUs (AMD EPYC).", "anneals by molecular dynamics, and relaxations with a learned potential, and not DFT, 4 runs (124 to 196 atoms): 123 to 156 s each on one shared H100.", "relaxations with a learned potential, and not DFT, 4 runs (124 to 196 atoms): 2 to 3 s each on one shared H100.", "rev-vdW-DF2 relaxation of a slab in our DFT code, 19 runs (100 to 196 atoms): 80 to 964 s each on 16 vCPUs (AMD EPYC).", "a run of our DFT code that needed more memory (124 atoms): 637 s on 16 vCPUs (AMD EPYC).", "rev-vdW-DF2 single point on a slab in our DFT code, with a search for lower electronic states (124 atoms): 344 s on 32 vCPUs (AMD EPYC).", "r²SCAN+rVV10 single point on a slab in our DFT code, with a search for lower electronic states, 5 runs (100 to 196 atoms): 266 to 504 s each on 16 vCPUs (AMD EPYC).", "optB88-vdW single point on a slab in our DFT code, with a search for lower electronic states, 5 runs (100 to 196 atoms): 78 to 141 s each on 16 vCPUs (AMD EPYC).", "RPBE single point on a slab in our DFT code, with a search for lower electronic states, 5 runs (100 to 196 atoms): 54 to 110 s each on 16 vCPUs (AMD EPYC).", "rev-vdW-DF2 single point on a slab in our DFT code, with a search for lower electronic states, 5 runs (100 to 196 atoms): 47 to 1,134 s each on 16 vCPUs (AMD EPYC)."]}